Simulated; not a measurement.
{"step": "Ir(cod)(Cp)* → Ir(cod)* + (Cp)*", "covered_by": "(Cp)*, 2 in the cell, or 1.2 a nm²", "abbreviations": {"cod": "1,5-cyclooctadiene, C8H12", "Cp": "cyclopentadienyl, C5H5"}, "face": "Ir(111)", "about": "Part of a network of reactions for the thermal atomic layer deposition of Ir on itself. The slab was cut from the crystal at rev-vdW-DF2's lattice (a = 3.859 Å), and is 11.1 Å thick, with its lowest 67% of atoms held. In rev-vdW-DF2's tests of this slab with Cl, CO and an adatom, a finer k-mesh than the energies' moved an energy of adsorption by up to 0.02 eV (1.0%), a wider cell (where the site was the same) by 0.05 eV (2.3%), and more held layers by 0.06 eV (2.9%), where the percentages are of those energies' mean size.", "method": "Plane-wave PAW DFT in our DFT code. rev-vdW-DF2 made the structures and vibrations, from starts that learned potentials proposed, and r²SCAN+rVV10, optB88-vdW and RPBE are single points on those structures. optB88-vdW is close kin to rev-vdW-DF2, so their agreement shows little. RPBE has no dispersion, so it binds large fragments too weakly, to the slab and to each other. A star marks what is adsorbed. Energies are electronic, with no zero-point energy unless they say so. PET-MAD ran with D3 dispersion. The slab is Ir150, with its lowest 100 atoms held, in a cell of 1.61 nm² by 32.5 Å, with a dipole correction. Its k-mesh is 2×2 shifted for structures and 3×3 shifted for energies, which are extrapolated from a Gaussian smearing of 0.2 eV. Each energy had a search for lower electronic states. rev-vdW-DF2's also tested for a magnet, and the other methods have spin only where it found one. In a bond or a structure the slab's atoms are marked (s) and the layer's (l), and z is from the slab's highest atom under the layer alone. Atoms count as bonded within 1.22 times the sum of their covalent radii plus 0.1 Å, and hollows of different stacking aren't told apart. Wavenumbers are with the slab held still, so by the reduced mass the stretch of a bond to one of its atoms is too low, by up to about half where that atom is much the lighter. The layer is held still too, so the stretch of a heavy atom's bond to one of its light atoms can be several times too low. The layer's copies are spectators, and whatever the equation names is added to them. Every structure has that same count, which stay whole on the slab but are arranged anew, and its energy is taken against the layer alone, as its own search arranged it, which needn't be the lowest way. What is added can squeeze the spectators into the rest of a small cell, which can cost more than on a wide face at this coverage. Only a metal atom that is added, bare or in a complex, may bond to spectators, and not if one of its ligands is their like. Any other bond to one counts as another species, and so as another step. Whether such a layer would form, or last at a process's temperature, isn't tested here. Each reactant and product is at its lowest found, in a cell of its own with the whole layer. But Ir(cod)(Cp)* was sought by landing the free molecule, so a lower form may lie behind a barrier. A path may pass through such a form, and the values still count from the given one.", "the_layer_alone_in_rev-vdW-DF2": {"copies_by_their_bonds": {"C to 1 Ir (×5)": 2}}, "search": "The learned potential PET-MAD began 32 scans, tried tops in 112 further arrangements of the spectators, and refined the lowest. DFT tried 2 of its lowest paths, and a lower one may exist. Moves between sites, of the spectators too, are taken to be faster than the step.", "known_errors": ["Against 15 barriers of small molecules on Ru, Rh, Ir and NiAl, derived from measurements (three are those of functionals that match molecular beams, one of them RPBE), the mean absolute error was 0.41 eV (46% of the mean size) in rev-vdW-DF2, 0.50 (55%) in r²SCAN+rVV10, 0.35 (39%) in optB88-vdW and 0.16 (18%) in RPBE. On average rev-vdW-DF2 put the 7 from the gas 0.56 eV (77%) too low, the 5 splittings on the surface 0.29 eV (31%) too low and the 3 recombinations 0.28 eV (22%) too high. In rev-vdW-DF2, 29 differences between them of over 0.2 eV (0.87 on average) were 58% off, and 86% had the right sign. So rev-vdW-DF2 missed our pass mark (0.2 eV and 25%, with differences under 50% off and 85% right in sign). RPBE met it. Trends between faces are barely tested. No measured case had a halogen, a precursor or a large ligand, or was on Mo or a silicide.", "In all 26 whole reactions that were checked against tabulated enthalpies (of metal halides, carbonyls and RuO₄), all four methods put the way from the gaseous precursor to the film too far uphill, by a mean 1.6 to 1.9 eV a molecule (47% to 57% of the mean size). Their spread doesn't show this error, and how it's shared among the steps is unknown.", "That check is of clean faces. Among spectators only two values were checked, water's binding among O on Ru and CO's barrier to burning among O on Rh (with 0.44 of a layer, against the measured 0.5), and the mean absolute error was 0.18 eV (20% of the mean size) in rev-vdW-DF2, 0.33 (37%) in r²SCAN+rVV10, 0.18 (21%) in optB88-vdW and 0.27 (30%) in RPBE. These are too few for a pass.", "A lower arrangement may exist. A fragment that is no step's reactant has seldom had such a start.", "Of 161 random states and tops on covered faces, a search twice as long from another seed found one lower by over 0.1 eV for 29 (18%), by 1.12 eV at most, and only a higher one for 25. It found one for 1 of the 2 that had none.", "In 14 random cases with no spin in the narrower cells, VASP's r²SCAN+rVV10 gave the saddles' heights over their two ends within 0.008 eV of this program's on average (1.0% of their mean size), and 0.04 eV at worst."], "outcome": "The top is a saddle that was converged on DFT's forces, with a negative curvature along its mode. DFT relaxations from its two sides gave the structures before and after it. Those could stop at 0.05 eV/Å, so either may be a shelf and no true minimum. It's the highest point of a path of several stages, not all of which DFT followed. The reactants are still whole on both sides of this saddle, so it only changes how they're bound. A further search went on from there towards the products, and its top lies 0.36 eV lower in rev-vdW-DF2.", "top_above_the_reactants_eV": {"covered": {"rev-vdW-DF2": 1.11, "r²SCAN+rVV10": 1.16, "optB88-vdW": 1.13, "RPBE": 1.38, "range": "0.27 eV, 23% of their mean size (0.05 eV without RPBE)"}, "clean": {"optB88-vdW": 1.03, "RPBE": 1.25}}, "top_above_the_free_molecule_eV": {"covered": {"rev-vdW-DF2": 0.06, "r²SCAN+rVV10": -0.17, "optB88-vdW": -0.13, "RPBE": 1.97, "range": "2.14 eV, 367% of their mean size (0.23 eV without RPBE)", "signs": "differ"}, "clean": {"r²SCAN+rVV10": -0.48, "optB88-vdW": -0.26, "RPBE": 1.75}}, "rise_of_the_top_from_the_clean_face_eV": {"r²SCAN+rVV10": 0.31, "optB88-vdW": 0.13, "RPBE": 0.22, "signs": "agree"}, "rates": {"about": "By transition-state theory, at kT/h over the highest in free energy of the top and the two sides, with no tunnelling, diffusion or count of equivalent paths. Where two fragments meet, a constant is per site, and is to be multiplied by both coverages. The adsorbate's atoms vibrate harmonically on a rigid slab, with imaginary modes and those under 50 cm⁻¹ raised to that, which understates the entropy of what is loosely bound. They leave out the layer's own vibrations and the entropy of its arrangements. The products apart have no energy here, so no rise to them is counted.", "°C": [200, 300, 400], "forward": {"rev-vdW-DF2_zero_point_change_to_the_top_eV": -0.06, "rev-vdW-DF2_prefactor_over_the_top_at_300_°C_per_s": "2.1e+12", "log10_rate_constant_per_s": {"rev-vdW-DF2": [1.1, 3.1, 4.5], "r²SCAN+rVV10": [0.6, 2.6, 4.1], "optB88-vdW": [0.9, 2.9, 4.3], "RPBE": [-1.8, 0.7, 2.5], "range": [2.9, 2.4, 2.0], "range_without_RPBE": [0.5, 0.5, 0.4]}}, "from_the_gas": {"about": "Of an ideal gas that is trapped at every collision, and then either leaves or takes this step, on 15 sites a nm². It assumes a free way to where the path begins, which may be a ready hole in the layer, so the real chance may be orders of magnitude lower.", "collisions_per_site_and_s_at_10_Pa": [4200.0, 3800.0, 3500.0], "log10_chance_per_collision_if_the_way_in_is_free": {"rev-vdW-DF2": [-5.7, -5.6, -5.5], "r²SCAN+rVV10": [-3.3, -3.6, -3.8], "optB88-vdW": [-3.7, -4.0, -4.1], "RPBE": [-26.1, -22.5, -19.8], "range": [22.8, 18.9, 16.0], "range_without_RPBE": [2.4, 2.0, 1.7]}}}, "in_rev-vdW-DF2": {"apart": {"Ir(cod)(Cp)*": "no bond to the slab"}, "along_the_path": {"before": {"eV_against_the_top_on_the_structures_mesh": -0.88, "parting_Ir1–C24_Å": 2.19, "bonded": "C to 1 Ir"}, "top": {"eV_against_the_top_on_the_structures_mesh": 0.0, "parting_Ir1–C24_Å": 2.11, "bonded": "C to 1 Ir (×2)"}, "after": {"eV_against_the_top_on_the_structures_mesh": -0.49, "parting_Ir1–C24_Å": 2.09, "bonded": "C to 1 Ir (×4)"}}, "at_the_top": {"bonds_to_the_slab_Å": {"C26–Ir(s)": [2.11], "C28–Ir(s)": [2.28]}, "own_bonds_Å": {"Ir1–C2": 2.13, "Ir1–C4": 2.13, "C2–C4": 1.43, "C4–C6": 1.53, "C6–C9": 1.54, "Ir1–C12": 2.09, "C9–C12": 1.51, "Ir1–C14": 2.07, "C12–C14": 1.45, "C14–C16": 1.52, "C2–C19": 1.52, "C16–C19": 1.55, "Ir1–C24": 2.11, "C22–C24": 1.44, "Ir1–C26": 2.37, "C24–C26": 1.5, "C26–H27": 1.14, "C26–C28": 1.51, "C22–C30": 1.38, "C28–C30": 1.46}, "bader_charge_e": -0.0, "bader_charges_e": {"Ir1": 0.47, "C2": -0.1, "C4": -0.1, "C6": 0.05, "C9": 0.06, "C12": -0.06, "C14": -0.07, "C16": 0.04, "C19": 0.05, "C22": -0.05, "C24": -0.14, "C26": -0.18, "C28": -0.1, "C30": -0.05}, "work_function_eV": {"the_layer_alone": 4.5, "with_it": 3.98}, "wavenumbers_cm-1": "60i 18 28 48 54 66 73 138 154 167 175 213 245 251 270 311 390 403 426 478 488 524 581 591 649 674 685 729 734 764 773 790 799 806 815 835 855 867 872 889 891 920 942 957 967 979 983 996 1024 1027 1053 1068 1089 1138 1152 1156 1160 1185 1206 1211 1220 1257 1275 1282 1307 1312 1335 1337 1357 1385 1407 1424 1428 1434 1442 1458 2528 2889 2896 2903 2917 2936 2952 2956 2957 2963 2978 2981 2988 2994 3003 3101 3124", "to_the_nearest_spectators_Å": ["H31–H(l) 1.89", "H3–H(l) 2.70"], "structure_Å": "Ir1 0.00 0.00 4.07; C2 -1.70 1.15 4.65; H3 -2.63 0.61 4.43; C4 -0.98 0.74 5.82; H5 -1.41 -0.09 6.39; C6 -0.12 1.71 6.63; H7 -0.23 1.49 7.70; H8 -0.50 2.74 6.49; C9 1.37 1.62 6.23; H10 1.89 2.58 6.44; H11 1.86 0.86 6.85; C12 1.54 1.22 4.78; H13 2.53 0.80 4.55; C14 0.84 1.85 3.68; H15 1.33 1.82 2.69; C16 -0.14 3.01 3.84; H17 -0.10 3.63 2.92; H18 0.18 3.66 4.67; C19 -1.60 2.53 4.03; H20 -2.09 2.49 3.04; H21 -2.17 3.27 4.63; C22 1.31 -2.33 3.24; H23 2.18 -2.71 3.80; C24 1.23 -1.01 2.68; H25 2.12 -0.45 2.36; C26 -0.06 -0.97 1.91; H27 -0.73 -0.07 2.12; C28 -0.74 -2.30 2.11; H29 -1.80 -2.29 2.36; C30 0.17 -3.05 2.98; H31 -0.03 -4.05 3.37; Ir(s) 0.25 -0.57 -0.14; Ir(s) -1.07 -2.93 -0.06; H(l) -1.01 -5.31 2.37; H(l) -4.41 0.64 2.41"}}, "notes": ["Ir(cod)(Cp)* is bound differently on the clean face (C to 1 Ir), so the two faces' values are of unlike states.", "On the clean face, the saddle's mode hardly changes the reacting Ir–C distance, so it's mainly another motion, such as a turn, a slide or an approach to the slab.", "In RPBE the reactant lies above the free molecule at this structure, so barriers and rates from that state mean little there."], "doubts": ["The barrier to getting through the layer from the gas has no estimate here, and may be what limits this step."], "run_times": ["a search for a fragment's layers with the learned potential PET-MAD (230 atoms): 4,885 s on 16 vCPUs (AMD EPYC).", "anneals by molecular dynamics, and relaxations with a learned potential, and not DFT (170 atoms): 148 s on one shared H100.", "relaxations with a learned potential, and not DFT (170 atoms): 1 s on one shared H100.", "rev-vdW-DF2 relaxation of a slab in our DFT code, 4 runs (170 atoms): 290 to 382 s each on 16 vCPUs (AMD EPYC).", "a run of our DFT code that needed more memory, 2 runs (170 atoms): 323 to 1,014 s each on 16 vCPUs (AMD EPYC, Intel Xeon).", "rev-vdW-DF2 single point on a slab in our DFT code, with a search for lower electronic states, 3 runs (170 to 201 atoms): 1,182 to 2,721 s each on 32 vCPUs (AMD EPYC, Intel Xeon).", "a search for a fragment's poses with the learned potential PET-MAD (181 atoms): 1,373 s on 16 vCPUs (AMD EPYC).", "a search for a step's saddles with the learned potential PET-MAD, 3 runs (181 to 201 atoms): 4,639 to 10,289 s each on 16 vCPUs (AMD EPYC, Intel Xeon).", "a search for a fragment's poses among spectators with the learned potential PET-MAD (201 atoms): 963 s on 16 vCPUs (AMD EPYC).", "rev-vdW-DF2 search for a saddle and its ends in our DFT code, with the learned potential PET-MAD choosing the steps, 2 runs (201 atoms): 4,429 to 21,261 s each on 16 vCPUs (AMD EPYC, Intel Xeon).", "r²SCAN+rVV10 single point on a slab in our DFT code, with a search for lower electronic states (170 atoms): 931 s on 16 vCPUs (AMD EPYC).", "optB88-vdW single point on a slab in our DFT code, with a search for lower electronic states (170 atoms): 961 s on 16 vCPUs (Intel Xeon).", "RPBE single point on a slab in our DFT code, with a search for lower electronic states (170 atoms): 329 s on 16 vCPUs (AMD EPYC).", "rev-vdW-DF2 single point on a slab in our DFT code, with a search for lower electronic states (170 atoms): 153 s on 16 vCPUs (AMD EPYC).", "r²SCAN+rVV10 single point on a slab in our DFT code, with a search for lower electronic states (201 atoms): 606 s on 32 vCPUs (AMD EPYC).", "optB88-vdW single point on a slab in our DFT code, with a search for lower electronic states (201 atoms): 399 s on 32 vCPUs (Intel Xeon).", "RPBE single point on a slab in our DFT code, with a search for lower electronic states (201 atoms): 122 s on 32 vCPUs (AMD EPYC).", "rev-vdW-DF2 force constants of an adsorbate by finite differences in our DFT code, 6 runs (201 atoms): 2,524 to 4,316 s each on 16 vCPUs (Intel Xeon)."]}